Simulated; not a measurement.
{"formula": "Ba2AuSi", "space_group": "Cmcm", "property": "electric field gradients and quadrupole couplings", "method": {"name": "r²SCAN", "program": "dft", "known_error": "These runs use's own PAW data, which differ from the ground state's."}, "notes": ["The gradients are for atoms at rest. Vzz is the tensor's principal value of largest size. A coupling is the size of eQVzz/h, for the isotope's tabulated quadrupole moment Q (Stone, IAEA, INDC(NDS)-0833, 2021). A site's number counts its element's sites in the structure's order.", "Spin–orbit coupling is left out, which can move the gradients at and beside Au. In our tests it moved some heavy elements' by next to nothing, and Bi's in Bi₂Se₃ by over half."], "caution": "Some of these results are doubtful; see the notes after them.", "structure": {"cell": {"a": 4.967, "b": 26.232, "c": 4.296}, "sites": [["Ba", "4c", 0, 0.0646, 0.25], ["Ba", "4c", 0, 0.3145, 0.25], ["Au", "4c", 0, 0.1903, 0.25], ["Si", "4c", 0, 0.4739, 0.25]], "relaxed_in": "r²SCAN", "starting_structure": "a calculated one from the Alexandria database"}, "values": {"sites": {"Ba1": {"Vzz_1e21_V_per_m2": 3.31, "asymmetry": 0.16, "isotope": "137Ba", "quadrupole_coupling_size_MHz": 18.9, "highest_NQR_line_MHz": 9.5}, "Ba2": {"Vzz_1e21_V_per_m2": -5.4, "asymmetry": 0.05, "isotope": "137Ba", "quadrupole_coupling_size_MHz": 30.8, "highest_NQR_line_MHz": 15.4}, "Au": {"Vzz_1e21_V_per_m2": 6.65, "asymmetry": 0.82, "Vzz_axis": "along b (towards a neighbouring Ba)", "isotope": "197Au", "quadrupole_coupling_size_MHz": 87.9, "highest_NQR_line_MHz": 48.7}, "Si": {"Vzz_1e21_V_per_m2": -3.58, "asymmetry": 0.81}}}, "ground_state": {"method": "r²SCAN", "program": "dft", "energy_above_hull_meV_per_atom": 64, "magnetic_order": "none"}, "notes_on_the_results": {"notes": ["By Löwdin's projections in the DFT code, Au's d orbitals hold 9.71 electrons, and dxy + dx²−y² − (dxz + dyz)/2 − dz² is 0.00, with z along the axis of Vzz. These counts move charge from anions to cations, so they compare only between sites with like neighbours, and to about 0.03 electron. A positive imbalance makes Vzz more positive, but uneven p orbitals, which aren't counted, often outweigh it.", "The gradient at Au is less sure than the known error says. Those of linear gold(I) were 11 to 38% too small, and those of square-planar gold(III) up to 1.9 mm/s off, most of all where the measured one is near zero.", "At Ba1, Ba2 and Si, a coarser mesh of k-points may change the gradient by up to a quarter, or by 0.04 × 10²¹ V/m² where it is small.", "Where the asymmetry is near 1, Vzz's sign and axis say little."]}, "run_times": {"this_property": ["r²SCAN single point with electric field gradients (8 atoms, 1,728 k-points): 80 s on 4 vCPUs (Intel Xeon).", "r²SCAN single point with electric field gradients on a coarser k-mesh as a check (8 atoms, 720 k-points): 81 s on 4 vCPUs (Intel Xeon).", "r²SCAN single point (8 atoms, 320 k-points): 28 s on 4 vCPUs (AMD EPYC).", "Together these used 13 vCPU-minutes."]}}